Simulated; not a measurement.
{"formula": "Sr(NO3)2", "space_group": "Pa-3", "property": "the elastic constants, and the bulk, shear and Young's moduli, in a hybrid", "method": {"name": "small strains in a hybrid, starting from the crystal as relaxed in HSEsol", "program": "dft", "run_in": "HSEsol", "as_run": ["The DFT code strained the relaxed crystal in HSEsol. Its stresses are corrected for a coarse k-mesh by runs of r²SCAN."], "in_general": "The crystal is strained slightly along each independent direction, in the hybrid that relaxed it and its own magnetic order. Each cell's atoms are relaxed on a coarse k-mesh, and r²SCAN's change of stress on a fine one corrects for that, except in a magnetic or correlated insulator, or where a strain nearly closes r²SCAN's gap. The moduli are Hill's means at 0 K. The DFT code relaxes the crystal and each strained cell's atoms, and gives the stresses. Our own scripts combine them and fit the constants."}, "notes": ["The DFT code strained the relaxed crystal in HSEsol. Its stresses are corrected for a coarse k-mesh by runs of r²SCAN."], "values": {"bulk_modulus_in_GPa": 36, "shear_modulus_in_GPa": 13, "Young's_modulus_in_GPa": 36}, "structure": {"cell": {"a": 7.718}, "sites": [["Sr", "4a", 0, 0, 0], ["N", "8c", 0.3405, 0.3405, 0.3405], ["O", "24d", 0.029, 0.7304, 0.7809]], "relaxed_in": "HSEsol", "starting_structure": "a measured one from the Crystallography Open Database"}, "notes_on_the_results": {"notes": ["Elastic constants in GPa (atoms relaxed under strains of about 1%): C₁₁ = 47.2, C₁₂ = 30.4, C₄₄ = 18.4.", "A polycrystal, by Hill's mean: bulk modulus 36.0 GPa, shear modulus 13.4 GPa, Young's modulus 35.8 GPa, Poisson's ratio 0.33.", "Held at the hybrid's lattice and not its own, and with its atoms relaxed, r²SCAN gives a bulk modulus of 41.3 GPa and a shear modulus of 15.0 GPa."]}, "run_times": {"this_calculation": ["r²SCAN relaxation in a fixed cell for the elastic constants, 3 runs (36 atoms, 54 k-points, 5 steps): 9 to 26 s each on 16 vCPUs, summing to 54 s.", "HSEsol relaxation in a fixed cell for the elastic constants, 2 runs (36 atoms, 2×2×2 k-mesh): 3.0 min (4 steps) and 7.9 min (7 steps) on 16 vCPUs (AMD EPYC).", "r²SCAN single point for the elastic constants, 2 runs (36 atoms, 2×2×2 k-mesh): 9 s each on 4 vCPUs (AMD EPYC).", "r²SCAN single point for the elastic constants, 2 runs (36 atoms, 54 k-points): 8 s each on 16 vCPUs (AMD EPYC).", "Together these used 3.2 vCPU-hours."]}}